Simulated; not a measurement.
{"formula": "BaPdWO6", "space_group": "P312", "property": "electric field gradients and quadrupole couplings", "method": {"name": "r²SCAN", "program": "dft", "known_error": "In our tests on 74 crystals, 83 quadrupole couplings of various elements lay typically 10% from the measured ones, and within 25% four times in five, though small ones can be far off."}, "notes": ["The gradients are for atoms at rest. Vzz is the tensor's principal value of largest size. A coupling is the size of eQVzz/h, for the isotope's tabulated quadrupole moment Q (Stone, IAEA, INDC(NDS)-0833, 2021).", "Spin–orbit coupling is left out, which can move the gradients at and beside W. In our tests it moved some heavy elements' by next to nothing, and Bi's in Bi₂Se₃ by over half.", "We haven't compared a gradient at W with measurement, so the known error doesn't cover it.", "The remaining notes are on the crystal's structure and ground state.", "In our tests on compounds of Rh, Ir, Pd, Pt or Au with oxygen or a halogen, the gap in r²SCAN was typically 30 to 50% narrower than HSE06's, which may itself be too wide."], "structure": {"cell": {"a": 5.256, "c": 5.719}, "sites": [["Ba", "1a", 0, 0, 0], ["Pd", "1d", "1/3", "2/3", 0.5], ["W", "1f", "2/3", "1/3", 0.5], ["O", "6l", 0.3895, 0.0112, 0.6897]], "relaxed_in": "r²SCAN", "starting_structure": "a calculated one from the Alexandria database"}, "values": {"sites": {"Ba": {"Vzz_1e21_V_per_m2": -10.3, "asymmetry": 0.0, "isotope": "137Ba", "quadrupole_coupling_size_MHz": 58.8, "highest_NQR_line_MHz": 29.4}, "Pd": {"Vzz_1e21_V_per_m2": null}, "W": {"Vzz_1e21_V_per_m2": 11.2, "asymmetry": 0.0}, "O": {"Vzz_1e21_V_per_m2": 9.44, "asymmetry": 0.22, "Vzz_axis": "towards a neighbouring Pd", "isotope": "17O", "quadrupole_coupling_size_MHz": 5.85, "highest_NQR_line_MHz": 1.74}}}, "ground_state": {"method": "r²SCAN", "program": "dft", "energy_above_hull_meV_per_atom": 79, "magnetic_order": "none"}, "notes_on_the_results": {"notes": ["In 10²¹ V/m², Vzz comes out as +1.87 (asymmetry 0.00) at Pd. That isn't given as a value, since it's what is left of large parts that cancel, on which our codes have disagreed.", "By Löwdin's projections, O's p orbital along the axis of Vzz holds 1.48 electrons, and the two across it 1.70 each on average. These counts move charge from anions to cations, so they compare only between sites with like neighbours, and to about 0.03 electron. In our tests such counts followed large changes of a gradient, but not always those of about 10%."]}, "run_times": {"this_property": ["r²SCAN single point with electric field gradients (9 atoms, 7×7×7 k-mesh): 12 s on 4 vCPUs (AMD EPYC).", "r²SCAN single point (9 atoms, 7×7×7 k-mesh): 14 s on 4 vCPUs (AMD EPYC).", "Together these used 1.7 vCPU-minutes."]}}